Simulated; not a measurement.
{"step": "MoO2Br2* + SiI3* → MoO2Br* + SiBrI3*", "face": "tetragonal MoSi₂(112)", "about": "Part of a network of reactions for the thermal atomic layer deposition of MoSi2 on itself. The slab was cut from the crystal at rev-vdW-DF2's lattice (a = 3.215, c = 7.867 Å), and is 8.3 Å thick, with its lowest 57% of atoms held and Si outermost. In rev-vdW-DF2 it had the lowest surface energy of 19 endings of 9 low-index faces that aren't polar, each in its smallest cell, at chemical potentials midway between those of the film's equilibria with its two neighbouring solids. In rev-vdW-DF2's tests of this slab with Cl, CO and an adatom, a finer k-mesh than the energies' moved an energy of adsorption by up to 0.02 eV (1.8%), a wider cell (where the site was the same) by 0.03 eV (2.3%), and more held layers by 0.09 eV (7.4%), where the percentages are of those energies' mean size. Its outer atoms shift off their symmetric places, in patterns that lie within 0.02 eV a cell of one another. The film is taken to be this form of the crystal, though it may grow in another, or be amorphous.", "method": "Plane-wave PAW DFT in our DFT code. rev-vdW-DF2 made the structures and vibrations, from starts that learned potentials proposed, and r²SCAN+rVV10, optB88-vdW and RPBE are single points on those structures. optB88-vdW is close kin to rev-vdW-DF2, so their agreement shows little, and RPBE has no dispersion, so it binds large fragments too weakly. A star marks what is adsorbed. Each fragment is alone in its cell on a clean face, where a film that grows is crowded and rough. Energies are electronic, with no zero-point energy unless they say so. The slab is Mo24Si60, with its lowest 48 atoms held, in a cell of 1.24 nm² by 25 Å, with a dipole correction. Its k-mesh is 2×2 shifted for structures and 3×3 for energies, which are extrapolated from a Gaussian smearing of 0.2 eV. Each energy had a search for lower electronic states. rev-vdW-DF2's also tested for a magnet, and the other methods have spin only where it found one. Wavenumbers are with the slab held still, so by the reduced mass the stretch of a bond to one of its atoms is too low, by up to about half where that atom is much the lighter. Reactants and products are each at their lowest found, and apart, from runs that aren't among those timed here. For a metal complex that any cycle doses, a whole silane, H2, O2, O3 and N2O, that is only among the forms in which it lands from the gas. Atoms count as bonded within 1.22 times the sum of their covalent radii plus 0.1 Å, and hollows of different stacking aren't told apart.", "search": "The learned potential PET-MAD began 18 scans and 40 guesses with the bonds half made, and refined the lowest, which it also tried at 24 other places. Another learned potential climbed from 32 copies of the lowest tops. DFT tried 2 of the lowest paths, and a lower one may exist. Moves between sites and conformers are taken to be faster than the step. One calculator jumped between all these structures, which is the likely cause of any warning on its trajectory's energy.", "known_errors": ["Against 15 barriers of small molecules on Ru, Rh, Ir and NiAl, derived from measurements (three are those of functionals that match molecular beams, one of them RPBE), the mean absolute error was 0.41 eV (46% of the mean size) in rev-vdW-DF2, 0.50 (55%) in r²SCAN+rVV10, 0.35 (39%) in optB88-vdW and 0.16 (18%) in RPBE. On average rev-vdW-DF2 put the 7 from the gas 0.56 eV (77%) too low, the 5 splittings on the surface 0.29 eV (31%) too low and the 3 recombinations 0.28 eV (22%) too high. In rev-vdW-DF2, 29 differences between them of over 0.2 eV (0.87 on average) were 58% off, and 86% had the right sign. So rev-vdW-DF2 missed our pass mark (0.2 eV and 25%, with differences under 50% off and 85% right in sign). RPBE met it. Trends between faces are barely tested. No measured case had a halogen, a precursor or a large ligand, or was on Mo or a silicide.", "In all 26 whole reactions that were checked against tabulated enthalpies (of metal halides, carbonyls and RuO₄), all four methods put the way from the gaseous precursor to the film too far uphill, by a mean 1.6 to 1.9 eV a molecule (47% to 57% of the mean size). Their spread doesn't show this error, and how it's shared among the steps is unknown.", "A random 162 steps were searched again on PET-MAD alone, about three times as hard and from another seed. In rev-vdW-DF2 its top was over 0.1 eV lower (about 14% of a typical barrier) in 24, and that much higher in 11. Only 10 of the lower ones were converged saddles that lead to the products, and those were at most 0.5 eV lower.", "As a test of the program alone, VASP made r²SCAN+rVV10 single points on the same structures for 1099 steps of smaller fragments without spin. Its barriers differed from our DFT code's by a mean 0.004 eV (0.6% of their mean size), and by at most 0.03."], "outcome": "The top is a saddle that was converged on DFT's forces, with a negative curvature along its mode. DFT relaxations from its two sides gave the structures before and after it. Those could stop at 0.05 eV/Å, so either may be a shelf and no true minimum.", "top_above_the_reactants_eV": {"rev-vdW-DF2": 0.47, "r²SCAN+rVV10": 0.59, "optB88-vdW": 0.47, "RPBE": 0.66, "range": "0.19 eV, 35% of their mean size (0.12 eV without RPBE)"}, "reaction_energy_eV": {"rev-vdW-DF2": 0.49, "r²SCAN+rVV10": 0.44, "optB88-vdW": 0.58, "RPBE": 0.23, "range": "0.35 eV, 80% of their mean size (0.14 eV without RPBE)", "signs": "agree"}, "rates": {"about": "By transition-state theory, at kT/h over the highest in free energy of the top and the two sides, with no tunnelling, diffusion or count of equivalent paths. Where two fragments meet, a constant is per site, and is to be multiplied by both coverages. The adsorbate's atoms vibrate harmonically on a rigid slab, with imaginary modes and those under 50 cm⁻¹ raised to that, which understates the entropy of what is loosely bound.", "°C": [200, 300, 400], "forward": {"rev-vdW-DF2_zero_point_change_to_the_top_eV": -0.02, "rev-vdW-DF2_prefactor_over_the_top_at_300_°C_per_s": "2.3e+12", "log10_rate_constant_per_s": {"rev-vdW-DF2": [7.5, 8.4, 9.0], "r²SCAN+rVV10": [6.3, 7.4, 8.1], "optB88-vdW": [7.1, 8.2, 9.0], "RPBE": [5.5, 6.7, 7.6], "range": [2.0, 1.7, 1.4], "range_without_RPBE": [1.2, 1.0, 0.9]}}, "backward": {"rev-vdW-DF2_zero_point_change_to_the_top_eV": -0.01, "rev-vdW-DF2_prefactor_over_the_top_at_300_°C_per_s": "1.4e+12", "log10_rate_constant_per_s": {"rev-vdW-DF2": [12.5, 12.4, 12.4], "r²SCAN+rVV10": [10.7, 11.0, 11.2], "optB88-vdW": [13.0, 13.1, 13.1], "RPBE": [7.7, 8.5, 9.0], "range": [5.3, 4.6, 4.1], "range_without_RPBE": [2.3, 2.1, 1.9]}}}, "in_rev-vdW-DF2": {"apart": {"MoO2Br2*": "Mo to 1 Mo and 3 Si; Br to 1 Si; O to 1 Si (×2)", "SiI3*": "Si to 1 Si", "MoO2Br*": "Mo to 2 Mo and 5 Si; O to 1 Si (×2)", "SiBrI3*": "I to 1 Si"}, "along_the_path": {"before": {"eV_against_the_top_on_the_structures_mesh": -0.48, "parting_Mo1–Br3_Å": 2.51, "forming_Br3–Si7_Å": 4.01, "bonded": "Mo to 1 Mo and 3 Si; O to 1 Si (×2); Si to 1 Si"}, "top": {"eV_against_the_top_on_the_structures_mesh": 0.0, "parting_Mo1–Br3_Å": 3.45, "forming_Br3–Si7_Å": 2.93, "bonded": "Mo to 1 Mo and 3 Si; Br to 1 Si; O to 1 Si (×2); I to 1 Si; Si to 1 Si"}, "after": {"eV_against_the_top_on_the_structures_mesh": -1.09, "parting_Mo1–Br3_Å": 4.79, "forming_Br3–Si7_Å": 2.24, "bonded": "Mo to 1 Mo and 3 Si; O to 1 Si (×2); I to 1 Si; Si to 1 Si"}}, "at_the_top": {"bonds_to_the_slab_Å": {"Mo1–Si(s)": [2.52, 2.73, 2.78], "Mo1–Mo(s)": [2.54], "Br3–Si(s)": [2.52], "O4–Si(s)": [1.66], "O5–Si(s)": [1.73], "I6–Si(s)": [2.77], "Si7–Si(s)": [2.44]}, "own_bonds_Å": {"Mo1–Br2": 2.5, "Mo1–O4": 1.99, "Mo1–O5": 1.87, "I6–Si7": 2.8, "Si7–I8": 2.47, "Si7–I9": 2.51}, "bader_charge_e": -2.33, "bader_charges_e": {"Mo1": 1.35, "Br2": -0.44, "Br3": -0.54, "O4": -1.34, "O5": -1.24, "I6": -0.31, "Si7": 0.91, "I8": -0.39, "I9": -0.34}, "work_function_eV": {"clean": 4.58, "with_it": 5.26}, "d_band_centre_of_the_bonded_atoms_when_clean_eV": -0.28, "largest_move_of_a_slab_atom_Å": 0.54, "wavenumbers_cm-1": "72i 19 27 29 36 44 50 58 64 80 82 91 100 105 117 145 154 175 217 237 259 349 378 485 496 643 656", "structure_Å": "Mo1 0.00 0.00 1.28; Br2 -1.69 1.22 2.66; Br3 2.38 -2.31 2.21; O4 -0.99 -1.67 1.68; O5 1.65 0.74 1.73; I6 7.86 -3.97 2.55; Si7 5.20 -3.10 2.44; I8 5.41 -1.61 4.40; I9 4.32 -5.40 2.94; Mo(s) 0.34 -0.62 -1.16; Si(s) -0.62 1.80 -0.38; Si(s) 2.37 0.76 0.16; Si(s) -1.20 -2.23 0.14; Si(s) 2.68 -1.62 -0.20; Si(s) 8.20 -5.13 0.06; Si(s) 5.26 -2.31 0.13"}}, "notes": ["SiBrI3* is taken as it lands from the gas, with no full bond from its Si to the slab. A form with one may be much lower, and may be the one in which it lands on another face.", "Past the top further bonds part, to give MoO2Br* + SiBrI2* + I*, so the path doesn't end at the equation's products, and any backward rate follows only from detailed balance.", "In optB88-vdW the top lies below the reactants or the products, so the barrier is only the rise to the higher of those."], "doubts": ["Some of these results are doubtful; see the notes after them."], "notes_on_the_results": {"doubts": ["MoO2Br* moves distant atoms of the slab by up to 0.41 Å, so its energy may include a change of the face itself."]}, "run_times": ["a search for a fragment's poses with the learned potential PET-MAD (89 atoms): 1,101 s on 16 vCPUs (AMD EPYC).", "a search for a step's saddles with the learned potential PET-MAD (93 atoms): 1,523 s on 16 vCPUs (AMD EPYC).", "rev-vdW-DF2 search for a saddle and its ends in our DFT code, with the learned potential PET-MAD choosing the steps, 2 runs (93 atoms): 1,543 to 4,662 s each on 16 vCPUs (Intel Xeon).", "rev-vdW-DF2 relaxation of a slab in our DFT code (84 atoms): 23 s on 16 vCPUs (AMD EPYC).", "rev-vdW-DF2 single point on a slab in our DFT code, with a search for lower electronic states, 3 runs (84 to 93 atoms): 16 to 765 s each on 16 vCPUs (AMD EPYC, Intel Xeon).", "r²SCAN+rVV10 single point on a slab in our DFT code, with a search for lower electronic states, 2 runs (84 to 93 atoms): 92 to 103 s each on 16 vCPUs (AMD EPYC).", "optB88-vdW single point on a slab in our DFT code, with a search for lower electronic states, 2 runs (84 to 93 atoms): 29 to 39 s each on 16 vCPUs (AMD EPYC).", "RPBE single point on a slab in our DFT code, with a search for lower electronic states, 2 runs (84 to 93 atoms): 39 to 41 s each on 16 vCPUs (AMD EPYC).", "searches for saddles and their ends with a learned potential, and not DFT (93 atoms): 33 s on one shared H100.", "rev-vdW-DF2 force constants of an adsorbate by finite differences in our DFT code, 2 runs (93 atoms): 370 to 898 s each on 16 vCPUs (AMD EPYC, Intel Xeon)."]}